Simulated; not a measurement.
{"formula": "ZnGa2Te2S2", "space_group": "C2", "property": "band gap", "method": {"name": "HSE06, without phonons or spin–orbit coupling, but for the values that name the coupling", "program": "dft", "known_error": "In our tests on 150 semiconductors to which it gave 1 to 4 eV, HSE06 missed the measured gap by 0.3 eV on average, and was up to about 1 eV too narrow in ionic ones."}, "notes": ["The change that spin–orbit coupling makes to the gap is from HSE06 made self-consistent with it.", "In our tests on 16 gaps under 4 eV, HSE06 with the coupling was 0.2 eV narrower than measured on average, and it can be 1 eV narrower in an ionic crystal.", "Coordinates of k are in the reciprocal axes of the conventional cell."], "values": {"band_gap_eV": 1.77, "gap_type": "indirect", "valence_top_at": "Γ", "conduction_bottom_at": "zone-boundary point k = (1, 0, −0.5)", "least_direct_gap_eV": 1.82, "least_direct_gap_at": "zone-boundary point k = (1, 0, −0.5)", "band_gap_with_spin_orbit_eV": 1.67, "least_direct_gap_with_spin_orbit_eV": 1.77}, "structure": {"cell": {"a": 7.888, "b": 10.886, "c": 5.679, "beta": 133.11}, "sites": [["Zn", "2a", 0, 0, 0], ["Ga", "2a", 0, 0.4956, 0], ["Ga", "2b", 0, 0.723, 0.5], ["Te", "4c", 0.2265, 0.3522, 0.5007], ["S", "4c", 0.2343, 0.6162, 0.9812]], "relaxed_in": "r²SCAN+rVV10", "starting_structure": "a calculated one from the Open Quantum Materials Database"}, "ground_state": {"method": "r²SCAN+rVV10", "program": "dft", "energy_above_hull_meV_per_atom": 50, "band_gap_eV": 1.29, "band_gap_with_spin_orbit_eV": 1.21, "magnetic_order": "none"}, "run_times": {"this_property": ["HSE06 single point with band energies, 2 runs (7 atoms): 12 s (3×3×3 k-mesh, bands at 1 k-point) and 21 s (90 k-points, bands at 2 k-points) on 16 vCPUs (AMD EPYC).", "HSE06+SOC single point with band energies (7 atoms, 3×3×3 k-mesh, bands at 1 k-point): 55 s on 16 vCPUs (AMD EPYC).", "Together these used 23 vCPU-minutes."]}}